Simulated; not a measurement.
{"material": "Cmcm Zr₃AlN(010) on I4₁md NbAs(001)", "family": "joints between two conductors", "design": {"substrate": "NbAs", "film": "Zr3AlN", "fit": 1}, "method": "One abrupt interface between two stoichiometric slabs in vacuum, at 0 K, with the film strained to the substrate. Indices are on the axes of each space group's standard setting. Each crystal was relaxed beforehand in r²SCAN+rVV10 in VASP. The learned potential PET-MAD ranked its faces and endings, and with D3 chose the arrangement, and but for magnetic metals and some other magnets set the film's thinning and inner displacements and each slab's far face, which DFT holds as they are. On earlier builds of our DFT code (PAW, 480 eV, dipole correction), r²SCAN+rVV10 first relaxed up to 6 Å on each side of the interface, and the same atoms of each slab alone, for up to three pairs of endings. The reported pair is the one that then had the highest work of separation less the cost of its two cuts, which is the potential's less what the bare slabs gain in DFT. The (001) of NbAs is cut with its metal outermost. Wherever its bare slab's outer plane isn't yet wholly of As, the method starts that slab again with its outer bilayer slid and turned over, so that each Nb lies over an atom of As in the next bilayer, and each As over one of Nb. The film is then joined to the substrate again. PET-MAD, with D3, tries 48 placings of the two relaxed slabs as rigid bodies, and r²SCAN+rVV10 relaxes the best. That cell ends 0.75 J/m² below the first, so it's reported, and its positions from the learned potential are that placing's. In the reported joined cell, NbAs's outer plane is wholly of As. The other bare slab is the search's own, and may not be its lowest.", "check_against_measurements": {"summary": "The works were compared with published values for 30 pairs. The 6 pairs of solid elements, whose values rest on estimated surface energies, were 0.27 J/m² off (root mean square), but the 24 of a metal on a carbide, nitride or boride, mostly measured as liquid drops and then raised by 28% (the median by which the solid metals' calculated surface energies exceed their liquids' measured surface tensions), were 1.3 J/m² too high on average, and their differences hardly beat predicting none (1.15 against 1.26 J/m²). The work functions of 41 faces, nearly all of elements, were 0.31 eV off, and 0.11 eV too low on average. Works between other compounds, and the distance, are unchecked. About a fifth of the library was added after this comparison: most of its magnets, ordered alloys and semimetals, every crystal of over 24 atoms, and those with Pr, Nd or a noble gas.", "properties": {"work of separation": {"bar": "missed, with an error in a change of 1.18 J/m², against a bar of 0.45 and 1.44 for predicting no change", "least_change_taken_as_resolved": "1.45 J/m²"}, "contact potential": {"bar": "missed, with an error in a change of 0.41 eV, against a bar of 0.30 and 0.82 for predicting no change", "least_change_taken_as_resolved": "0.45 eV"}}}, "warnings": ["Nothing tests how far the two crystals would react in time, or whether this interface could be grown. Other faces, endings or oxygen contents can give very different values."], "caution": "Some of these results are doubtful; see the notes after them.", "substrate": {"formula": "NbAs", "space_group": "I4_1md", "lattice_lengths_A": [3.454, 3.454, 11.718], "face": "(001)", "cells_in_the_ending": 1, "outer_planes_before_relaxing": "Nb, As at 1.0 Å, Nb at 2.9 Å", "on_the_relaxed_bare_face": "each element's outermost atom lies at a depth of 0.0 Å for As and 1.0 Å for Nb", "bare_work_function_eV": 4.47}, "film": {"formula": "Zr3AlN", "space_group": "Cmcm", "lattice_lengths_A": [3.361, 11.527, 8.983], "face": "(010)", "cells_in_the_ending": 1, "outer_planes_before_relaxing": "Zr₂, Zr at 0.9 Å, N₂ at 1.5 Å, Zr at 2.0 Å", "on_the_relaxed_bare_face": "each element's outermost atom lies at a depth of 0.0 Å for Zr, 1.3 Å for N and 4.2 Å for Al", "note": "The lattice lengths are the unstrained crystal's, and the bare levels the strained film's.", "bare_work_function_eV": 4.06}, "fit": "2 cells of Zr₃AlN(010) on 5 of NbAs(001), with [100] along [010], in 59.6 Å² and 80 atoms; the film is strained by +2.8% and −3.9% in the plane and +0.5% along its normal", "values": {"work_of_separation_J_per_m2": 3.22, "shortest_distance_across_A": 2.7, "contact_potential_eV": -0.41}, "standard_errors": {}, "definitions": {"work_of_separation_J_per_m2": "The energy to part the interface into two relaxed slabs, with the film still strained.", "shortest_distance_across_A": "The shortest distance between an atom of the substrate and one of the film.", "contact_potential_eV": "The film's work function less the substrate's, on the bare faces that join."}, "search": ["the learned potential PET-MAD, with D3's dispersion, relaxed 30 placings of 3 pairs of endings, and has a work of separation of 4.60 J/m² for the first joined cell, against its own bare slabs", "NbAs ends, before relaxing and in one cell of its face, in Nb, As at 1.0 Å, Nb at 2.9 Å", "Zr₃AlN ends, before relaxing and in one cell of its face, in Zr₂, Zr at 0.9 Å, N₂ at 1.5 Å, Zr at 2.0 Å"], "other_endings": ["ranked 0.63 J/m² behind, before the first pair was started again, was the pair with Zr₃AlN ending in Al₂, Zr₂ at 1.5 Å, Zr at 2.4 Å, N₂ at 2.9 Å", "ranked 0.93 J/m² behind, before the first pair was started again, was the pair with Zr₃AlN ending in Al, Zr₂ at 1.5 Å, Zr at 2.4 Å, N₂ at 2.9 Å (the cut goes through a plane of Al₂, and leaves it partly filled, with Al)", "only the first pair of endings was started again, so the others' values aren't given"], "bonding": "shortest distance across 2.70 Å (Zr–As, the film's atom first); contacts within 1.17 times their covalent radii and 0.7 Å of both atoms' shortest: Zr–As 23.5 per nm² at 2.70–2.97 Å, Zr–Nb 6.7 per nm² at 2.94–3.39 Å", "structure": {"cell_A": [[3.454, 0.0, 0.0], [0.0, 17.268, 0.0], [0.0, 0.0, 35.84]], "symbols": "As Nb As Nb As Nb As Nb As Nb As Nb As Nb As Nb As Nb As Nb As Nb As Nb As Nb As Nb As Nb As Nb As Nb As Nb As Nb As Nb Al Al Zr Zr Zr N N Zr Zr Zr Al Al Zr Zr Zr N N Zr Zr Zr Al Al Zr Zr Zr N N Zr Zr Zr Al Al Zr Zr Zr N N Zr Zr Zr", "substrate_atoms": 40, "positions_from_the_learned_potential_A": [[1.72, 1.72, 7.05], [0.0, 17.26, 7.97], [0.0, 1.72, 9.97], [1.73, 17.26, 10.95], [0.0, 17.26, 12.88], [1.73, 1.72, 13.84], [1.73, 12.08, 16.63], [0.0, 6.9, 15.63], [1.72, 5.17, 7.05], [0.0, 3.45, 7.97], [0.0, 5.17, 9.97], [1.73, 3.45, 10.95], [0.0, 3.45, 12.88], [1.73, 5.18, 13.84], [1.73, 5.18, 16.63], [0.0, 17.26, 15.63], [1.72, 8.63, 7.05], [0.0, 6.9, 7.97], [0.0, 8.63, 9.97], [1.73, 6.9, 10.95], [0.0, 6.9, 12.88], [1.73, 8.63, 13.84], [1.73, 15.54, 16.63], [0.0, 3.45, 15.63], [1.72, 12.08, 7.05], [0.0, 10.35, 7.97], [0.0, 12.08, 9.97], [1.73, 10.36, 10.95], [0.0, 10.36, 12.88], [1.73, 12.08, 13.84], [1.73, 1.72, 16.63], [0.0, 13.81, 15.63], [1.72, 15.53, 7.05], [0.0, 13.81, 7.97], [0.0, 15.53, 9.97], [1.73, 13.81, 10.95], [0.0, 13.81, 12.88], [1.73, 15.54, 13.84], [1.73, 8.63, 16.63], [0.0, 10.36, 15.63], [3.45, 6.03, 28.79], [1.73, 10.35, 28.55], [1.73, 4.34, 27.2], [1.72, 7.72, 27.2], [0.0, 10.35, 26.32], [3.45, 12.52, 25.77], [0.0, 8.18, 25.78], [0.0, 6.03, 25.15], [1.73, 12.1, 24.31], [1.73, 8.61, 24.31], [1.73, 6.03, 22.89], [0.0, 10.35, 22.85], [0.0, 4.29, 21.43], [0.0, 7.77, 21.43], [1.73, 10.35, 20.6], [1.73, 12.49, 19.95], [1.73, 8.21, 19.95], [1.73, 6.03, 19.42], [0.0, 11.99, 18.61], [0.0, 8.72, 18.61], [3.45, 14.66, 28.79], [1.73, 1.72, 28.55], [1.73, 12.97, 27.2], [1.72, 16.36, 27.2], [0.0, 1.72, 26.32], [3.45, 3.89, 25.77], [0.0, 16.81, 25.78], [0.0, 14.67, 25.15], [1.73, 3.46, 24.31], [1.73, 17.24, 24.31], [1.73, 14.67, 22.89], [0.0, 1.72, 22.85], [0.0, 12.93, 21.43], [0.0, 16.41, 21.43], [1.73, 1.72, 20.6], [1.73, 3.86, 19.95], [1.73, 16.84, 19.95], [1.73, 14.67, 19.42], [0.0, 3.35, 18.61], [0.0, 0.08, 18.61]], "relaxed_positions_A": [[1.72, 1.72, 7.05], [0.0, 17.26, 7.97], [0.0, 1.72, 9.97], [1.73, 17.26, 10.95], [0.0, 17.25, 12.86], [1.73, 1.72, 13.81], [1.73, 12.1, 16.56], [0.0, 6.79, 15.74], [1.72, 5.17, 7.05], [0.0, 3.45, 7.97], [0.0, 5.17, 9.97], [1.73, 3.45, 10.95], [0.0, 3.46, 12.86], [1.73, 5.16, 13.88], [1.73, 5.03, 16.74], [0.0, 17.34, 15.56], [1.72, 8.63, 7.05], [0.0, 6.9, 7.97], [0.0, 8.63, 9.97], [1.73, 6.9, 10.95], [0.0, 6.89, 12.92], [1.73, 8.62, 13.84], [1.73, 15.68, 16.74], [0.0, 3.37, 15.56], [1.72, 12.08, 7.05], [0.0, 10.35, 7.97], [0.0, 12.08, 9.97], [1.73, 10.36, 10.95], [0.0, 10.36, 12.88], [1.73, 12.09, 13.84], [1.73, 1.72, 16.85], [0.0, 13.92, 15.74], [1.72, 15.53, 7.05], [0.0, 13.81, 7.97], [0.0, 15.53, 9.97], [1.73, 13.81, 10.95], [0.0, 13.82, 12.92], [1.73, 15.55, 13.88], [1.73, 8.61, 16.56], [0.0, 10.36, 15.6], [3.45, 6.03, 28.8], [1.73, 10.36, 28.56], [1.73, 4.34, 27.21], [1.72, 7.73, 27.21], [0.0, 10.35, 26.33], [3.45, 12.52, 25.78], [0.0, 8.18, 25.78], [0.0, 6.04, 25.15], [1.73, 12.1, 24.31], [1.73, 8.61, 24.32], [1.73, 6.02, 22.91], [0.0, 10.35, 22.9], [0.0, 4.31, 21.37], [0.0, 7.76, 21.45], [1.73, 10.35, 20.74], [1.73, 12.49, 20.02], [1.73, 8.22, 20.02], [1.73, 6.1, 19.31], [0.0, 11.88, 18.63], [0.0, 8.83, 18.63], [3.45, 14.67, 28.8], [1.73, 1.72, 28.56], [1.73, 12.98, 27.21], [1.72, 16.36, 27.21], [0.0, 1.72, 26.33], [3.45, 3.89, 25.78], [0.0, 16.81, 25.78], [0.0, 14.67, 25.15], [1.73, 3.47, 24.31], [1.73, 17.24, 24.32], [1.73, 14.69, 22.91], [0.0, 1.72, 22.81], [0.0, 12.94, 21.45], [0.0, 16.4, 21.37], [1.73, 1.72, 20.58], [1.73, 3.89, 19.93], [1.73, 16.82, 19.93], [1.73, 14.61, 19.31], [0.0, 3.49, 18.5], [0.0, -0.05, 18.5]], "largest_force_eV_per_A": 0.008}, "notes_on_the_results": {"warnings": ["The joined cell has rearranged, moving an atom of Nb in NbAs by 2.2 Å, and another search could end elsewhere.", "Alone, the slab of NbAs has rearranged, moving an atom of Nb by 2.1 Å, much as in the joined cell. Its bare levels are that slab's, and the work is measured against it.", "The new slab is one more start, and not a search of the face's reconstructions, and the second joined cell is one more placing. A lower joined cell would have a higher work, and could have another line-up and dipole. The comparison with measurements had each search's own bare slabs and joined cell, so it doesn't test a work that is found this way.", "The pairs of endings were ranked before this one was started again, and another could come first if it were too. The standard errors don't allow for that, or for a tie between endings."]}, "run_times": ["structure search with the learned potential PET-MAD and D3 (80 atoms): 151 s on 16 vCPUs (AMD EPYC).", "r²SCAN+rVV10 relaxation of a slab in our DFT code, 7 runs (40 to 80 atoms): 53 to 353 s each on 16 vCPUs (AMD EPYC).", "r²SCAN+rVV10 single point of a slab in our DFT code, 7 runs (40 to 80 atoms): 24 to 130 s each on 16 vCPUs (AMD EPYC, Intel Xeon).", "r²SCAN+rVV10 single point of a slab in our DFT code, 2 runs (80 atoms): 86 to 118 s each on 16 vCPUs (AMD EPYC).", "r²SCAN+rVV10 single point of a slab in our DFT code, 3 runs (40 atoms): 34 to 56 s each on 8 vCPUs (AMD EPYC).", "r²SCAN+rVV10 relaxation of a slab in our DFT code (40 atoms): 131 s on 8 vCPUs (AMD EPYC).", "search of a film's placings with the learned potential PET-MAD and D3 (80 atoms): 50 s on 16 vCPUs (Intel Xeon).", "r²SCAN+rVV10 relaxation of a slab in our DFT code (80 atoms): 232 s on 16 vCPUs (AMD EPYC)."]}